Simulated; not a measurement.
{"formula": "Cu5Si", "space_group": "P-62m", "property": "electric field gradients and quadrupole couplings", "method": {"name": "r²SCAN", "program": "dft", "known_error": "In our tests on 74 crystals, 83 quadrupole couplings of various elements lay typically 10% from the measured ones, and within 25% four times in five, though small ones can be far off."}, "notes": ["The gradients are for atoms at rest. Vzz is the tensor's principal value of largest size. A coupling is the size of eQVzz/h, for the isotope's tabulated quadrupole moment Q (Stone, IAEA, INDC(NDS)-0833, 2021). A site's number counts its element's sites in the structure's order."], "caution": "Some of these results are doubtful; see the notes after them.", "values": {"sites": {"Cu1": {"Vzz_1e21_V_per_m2": -1.51, "asymmetry": 0.0, "Vzz_axis": "along c", "isotope": "63Cu", "quadrupole_coupling_size_MHz": 8.03, "highest_NQR_line_MHz": 4.02}, "Cu2": {"Vzz_1e21_V_per_m2": 1.51, "asymmetry": 0.17, "Vzz_axis": "along c", "isotope": "63Cu", "quadrupole_coupling_size_MHz": 8.03, "highest_NQR_line_MHz": 4.03}, "Si": {"Vzz_1e21_V_per_m2": -0.71, "asymmetry": 0.0}}}, "structure": {"cell": {"a": 4.401, "c": 4.119}, "sites": [["Cu", "2c", "1/3", "2/3", 0], ["Cu", "3g", 0.3264, 0, 0.5], ["Si", "1a", 0, 0, 0]], "relaxed_in": "r²SCAN", "starting_structure": "a calculated one from the Alexandria database"}, "ground_state": {"method": "r²SCAN", "program": "dft", "energy_above_hull_meV_per_atom": 15, "magnetic_order": "none"}, "notes_on_the_results": {"notes": ["At Cu1, a coarser mesh of k-points changes the gradient by 10%.", "At Cu2, a coarser mesh of k-points changes the gradient by 6%.", "By Löwdin's projections, Cu1's d orbitals hold 9.75 electrons, and dxy + dx²−y² − (dxz + dyz)/2 − dz² is −0.03, with z along the axis of Vzz; Cu2's d orbitals hold 9.77 electrons, and dxy + dx²−y² − (dxz + dyz)/2 − dz² is +0.03, with z along the axis of Vzz. These counts move charge from anions to cations, so they compare only between sites with like neighbours, and to about 0.03 electron. A positive imbalance makes Vzz more positive, but uneven p orbitals, which aren't counted, often outweigh it.", "At Si, a coarser mesh of k-points may change the gradient by up to a quarter, or by 0.04 × 10²¹ V/m² where it is small."]}, "run_times": {"this_property": ["r²SCAN single point with electric field gradients, 2 runs (6 atoms): 19 s (3,600 k-points) and 33 s (7,220 k-points) on 4 vCPUs (AMD EPYC).", "r²SCAN single point (6 atoms, 1,452 k-points): 13 s on 4 vCPUs (AMD EPYC).", "Together these used 4.3 vCPU-minutes."]}}